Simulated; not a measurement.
{"material": "amorphous Zn₇₈Ga₁₂Al₁₀ oxide", "nominal_atomic_percent": {"Al": 4.74, "Ga": 5.69, "O": 52.61, "Zn": 36.97}, "how_its_cells_were_made": "The learned potential PET-MAD-S 1.6 cooled 6 melts of about 97 atoms (starting temperature 2300 to 2700 K) at 51 to 59 K/ps, with its pressure corrected to DFT's, to 45% of their starting temperature, and then to 300 K in a few ps. VASP, in r²SCAN+rVV10 without spin, then relaxed each glass's atoms and volume at 0 K. Springs kept the hot anions from pairing. So fast a quench leaves more disorder than a real glass has, and the composition may really crystallise or unmix.", "cell": "Number 3 of 6. One cell's values scatter about the glass's.", "atoms_in_the_cell": {"Al": 5, "Ga": 5, "O": 51, "Zn": 36}, "structure": {"method": "A learned potential's quench, last relaxed in r²SCAN+rVV10 by our DFT code.", "cubic_cell_side_angstrom": 10.598, "positions_angstrom": {"Al": [[8.82, 8.6, 7.58], [8.18, 5.79, 0.18], [0.5, 10.24, 6.02], [9.65, 8.17, 2.17], [2.17, 8.79, 10.31]], "Ga": [[2.42, 10.33, 8.07], [4.68, 4.57, 9.08], [7.17, 1.19, 2.43], [3.85, 1.94, 6.27], [10.09, 8.45, 10.09]], "O": [[8.75, 4.14, 0.57], [0.78, 0.32, 4.46], [3.48, 9.44, 3.93], [8.08, 1.21, 0.81], [10.36, 6.01, 6.19], [9.5, 9.52, 6.23], [4.55, 4.29, 4.37], [3.49, 8.91, 9.13], [10.55, 2.39, 2.37], [2.54, 6.42, 5.05], [3.12, 4.15, 9.94], [2.32, 6.21, 8.03], [9.1, 7.22, 0.69], [3.99, 1.53, 4.5], [5.43, 8.36, 1.06], [1.02, 9.7, 9.33], [8.69, 1.94, 8.68], [0.42, 7.41, 2.97], [2.63, 3.19, 6.91], [10.15, 9.51, 1.11], [8.08, 5.55, 9.06], [4.86, 5.12, 7.29], [10.03, 3.04, 5.54], [5.89, 7.06, 3.84], [7.47, 4.49, 6.55], [0.88, 0.86, 7.29], [5.96, 10.56, 8.98], [4.66, 8.08, 6.63], [6.74, 5.61, 1.23], [5.97, 3.27, 9.53], [1.27, 7.32, 10.55], [1.65, 9.01, 6.61], [6.48, 9.84, 5.51], [2.92, 1.91, 2.11], [6.24, 2.78, 2.33], [0.6, 1.75, 10.33], [8.89, 5.19, 3.55], [8.87, 9.65, 9.05], [5.54, 2.34, 6.97], [0.9, 4.81, 1.17], [3.52, 6.63, 2.06], [7.42, 7.69, 7.1], [2.73, 9.7, 1.06], [8.42, 0.91, 3.73], [8.34, 8.46, 3.27], [10.0, 7.52, 8.41], [3.14, 1.18, 9.28], [5.16, 6.31, 9.52], [3.74, 0.2, 6.88], [5.91, 10.49, 2.6], [0.36, 4.09, 8.62]], "Zn": [[9.8, 4.2, 2.22], [8.27, 9.89, 4.71], [9.99, 0.86, 1.29], [10.28, 0.61, 8.85], [9.68, 5.52, 8.0], [0.98, 7.31, 7.25], [1.6, 5.45, 9.76], [4.1, 6.06, 3.83], [9.02, 4.63, 5.38], [2.46, 0.55, 3.58], [7.23, 5.9, 3.13], [4.0, 7.2, 8.19], [2.03, 2.81, 9.07], [0.57, 6.53, 4.58], [6.29, 7.83, 5.53], [1.64, 3.18, 1.65], [2.47, 0.92, 0.49], [4.98, 1.67, 8.84], [1.61, 6.5, 1.77], [7.68, 0.5, 9.69], [5.11, 10.53, 4.35], [6.7, 6.05, 7.81], [7.36, 3.0, 7.82], [5.03, 6.44, 0.83], [4.5, 2.8, 3.1], [3.13, 8.33, 5.46], [5.09, 9.4, 10.18], [5.47, 9.85, 7.18], [2.97, 5.11, 6.48], [9.75, 3.13, 9.89], [6.62, 8.68, 2.52], [3.82, 8.64, 2.26], [10.08, 1.79, 4.15], [0.68, 2.89, 6.85], [6.86, 3.46, 0.68], [5.74, 4.07, 5.8]]}}, "density": {"method": "The volume that VASP's r²SCAN+rVV10 gave after the learned potential's quench.", "known_error": "It was 4% from the measured density (root mean square) in 45 oxide glasses and dense films.", "g_per_cm3": 5.1}, "thermal_conductivity": {"method": "Calculated by the harmonic theory of Allen and Feldman, in r²SCAN+rVV10 without spin, by our plane-wave PAW DFT code. That relaxed the cell's atoms again at its volume, to 0.003 eV/Å, and found its force constants by perturbation theory, at 500 eV and Γ. They were interpolated to 4×4×4 wavevectors, with the long-ranged forces of the Born charges. A mode's diffusivity sums its couplings to the others by the heat flux, and we gave that sum's delta function a Gaussian's standard deviation of 1 meV, which is four spacings of the lower half of the modes. The modes have Bose–Einstein statistics, and the structure is frozen at every temperature. Anharmonicity, the long free paths of sound waves, any electrons' heat and a film's interfaces are left out.", "known_error": "It usually reads low, and it failed its check on films. For about 55 bulk oxide glasses at room temperature, it gave a median 0.8 of the measured value, and 0.65 to 1.1 for eight in ten. About a quarter of those were measured as diffusivities, which we multiplied by our own heat capacities. For 19 oxide and nitride films the median was 0.8 too, but that range was 0.5 to 1.6, and it predicted the changes between one laboratory's films no better than assuming none. In–Zn and In–Ga–Zn oxides read 0.45 to 0.75, and no oxide of Hf or Zr could be checked. Other temperatures are nearly unchecked, and the cold values can be much lower still, as Si₃N₄'s was at 100 K.", "at_300_k_w_per_m_k": 0.738, "along_x_y_and_z_at_300_k_w_per_m_k": [0.746, 0.746, 0.723], "by_temperature_w_per_m_k": {"100 K": 0.451, "150 K": 0.57, "200 K": 0.648, "250 K": 0.701, "300 K": 0.738, "400 K": 0.783, "500 K": 0.808, "600 K": 0.822}}, "dielectric_response": {"method": "Perturbation theory in r²SCAN+rVV10 by our DFT code, on a shifted 2×2×2 mesh, with the ions' part from the harmonic modes at Γ. One soft mode can dominate that part in a cell.", "known_error": "These weren't themselves checked against measurements. In 356 oxide cells both constants were a median 2% above those of a method in VASP, whose static constant erred by about 25% against measured oxides. That one was 1.6 to 1.8 times too high for five of nine films with much La or Zr, and only 0.4 to 0.6 of the four highest measured constants, those of Nb₂O₅, SrTa₂O₆, LaLuO₃ and a bismuth borate.", "electronic_dielectric_constant": 3.83, "static_dielectric_constant": 19.8, "mean_born_charges_e": {"Al": 2.67, "Ga": 2.89, "O": -2.0, "Zn": 2.06}}, "run_times": ["r²SCAN+rVV10 relaxation, perturbation theory with a field and Allen–Feldman sums in our DFT code (97 atoms): 554 s on 16 vCPUs (AMD EPYC)."]}